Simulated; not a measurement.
{"material": "amorphous Y₆₂Zr₂₃La₁₅ oxide", "family": "amorphous high-κ oxides", "design": {"base": "Y", "second": "La", "second_percent": 15, "third": "Zr", "third_percent": 23, "fourth": null, "fourth_percent": 0, "nitrogen": 0}, "nominal_atomic_percent": {"La": 5.74, "O": 61.76, "Y": 23.71, "Zr": 8.8}, "method": "One cell of this glass, which learned potentials quenched from the melt and DFT then relaxed. One cell's values scatter about the glass's. Springs kept the hot anions from pairing. So fast a quench leaves more disorder than a real glass has, and the composition may really crystallise or unmix. VASP then calculated the cells in r²SCAN+rVV10 at one k-point, without spin. A cell counts as relaxed if no force is over 0.15 eV/Å. A learned potential proposes how the ions follow a strain or a field, and directions in which it slides are pinned. That can leave one cell's modulus a fifth too high. The moduli are Voigt's averages, an upper bound. Neighbours are counted within 1.32 times the cation's usual distance to its three nearest anions, and their means are over the cations. The mean bond length averages each kind of bond's median. The formation energy is from the elements' crystals and molecules, whose runs had their own cutoff and k-meshes, with no correction. The electrons' responses are plain r²SCAN's. The spectrum is of independent electrons on a finer mesh, with the empty bands raised by HSE06's shift. Tauc's line is fitted where α is 30,000 to 200,000 per cm, and no gap is given where it ends well below the cells' lowest transitions. The index is at 633 nm, from ε∞ in a finite field, with that spectrum's dispersion.", "check_against_measurements": {"summary": "Against measurements on dense films and bulk glasses of oxides and oxynitrides, this method's mean error, and its root-mean-square error in a change, were: density 1% low and 5% (45 cases); Young's modulus 18% low and 21% (29 cases); index 1% high and 3% (34 cases); dielectric constant κ 3% low and 37% (76 cases); Tauc gap 13% low and 23% (31 cases, and 1 with no value). Over amorphous materials of all sorts, they were 1% high and 2% for 50 bond lengths, and 1% high and 13% for 53 coordination numbers. No formation energy or thermal conductivity was compared.", "properties": {"density": {"bar": "met", "least_change_taken_as_resolved": "12%"}, "Young's modulus": {"bar": "missed, with an error in a change of 21% (23% among films), against a bar of 11% and 64% for predicting no change", "least_change_taken_as_resolved": "26%"}, "refractive index": {"bar": "missed, with an error in a change of 4.1% among films, against a bar of 3.5% and 19% for predicting no change", "least_change_taken_as_resolved": "7%"}, "dielectric constant κ": {"bar": "missed, with an error in a change of 37% (45% among films), against a bar of 15% and 90% for predicting no change", "least_change_taken_as_resolved": "57%"}, "Tauc gap": {"bar": "missed, with an error in a change of 23%, against a bar of 9% and 39% for predicting no change", "least_change_taken_as_resolved": "26%"}, "mean bond length": {"bar": "missed, with an error in a change of 2.7% among films, against a bar of 2% and 22% for predicting no change", "least_change_taken_as_resolved": "4%"}, "mean coordination number": {"bar": "missed, with an error in a change of 13% (15% among films), against a bar of 10% and 69% for predicting no change", "least_change_taken_as_resolved": "17%"}}}, "atoms_in_the_cell": {"La": 6, "O": 63, "Y": 24, "Zr": 9}, "density_g_per_cm3": 5.284, "youngs_modulus_gpa": 119.246, "mean_coordination": 6.179, "mean_bond_length_angstrom": 2.278, "formation_energy_ev_per_atom": -3.775, "bulk_modulus_gpa": 111.553, "shear_modulus_gpa": 45.106, "failures": [], "structure_from_the_learned_potential": {"cubic_cell_side_angstrom": 11.442, "positions_angstrom": {"La": [[7.287, 3.126, 2.468], [2.82, 4.62, 7.048], [5.334, 6.601, 1.652], [6.036, 9.112, 9.757], [8.761, 6.761, 7.054], [9.385, 8.457, 10.438]], "O": [[6.09, 10.438, 5.371], [5.4, 10.811, 11.249], [0.69, 8.645, 3.582], [9.192, 1.4, 11.241], [8.833, 4.389, 1.101], [5.072, 4.691, 6.801], [8.402, 1.903, 7.793], [10.405, 7.126, 8.843], [7.752, 8.367, 3.943], [7.886, 4.578, 6.57], [5.088, 10.54, 8.223], [9.965, 1.604, 2.438], [10.322, 6.526, 0.268], [4.382, 7.85, 8.429], [1.593, 5.997, 2.76], [7.238, 1.029, 3.653], [0.076, 3.925, 2.535], [9.354, 10.51, 3.127], [2.671, 2.526, 8.031], [8.295, 10.389, 0.504], [4.372, 8.042, 11.243], [2.812, 8.558, 2.076], [2.314, 2.633, 2.223], [0.91, 0.2, 2.353], [1.75, 6.246, 5.651], [11.413, 1.355, 7.745], [10.579, 10.28, 8.945], [7.786, 10.945, 9.254], [9.635, 8.301, 1.905], [1.365, 3.111, 5.518], [2.828, 10.764, 11.245], [1.887, 8.487, 8.915], [6.427, 7.235, 6.17], [1.347, 9.33, 6.293], [6.495, 4.528, 9.495], [3.765, 9.047, 5.023], [7.543, 7.538, 8.97], [4.809, 6.711, 3.93], [9.972, 6.338, 3.611], [3.099, 2.108, 10.89], [3.133, 0.464, 5.403], [2.273, 11.319, 8.25], [5.59, 3.277, 4.067], [8.992, 11.141, 5.99], [3.963, 4.83, 0.99], [9.961, 2.524, 4.921], [0.496, 0.907, 11.102], [6.163, 2.463, 0.729], [7.141, 5.518, 2.841], [10.211, 8.41, 6.285], [0.856, 3.875, 11.334], [1.553, 5.848, 8.608], [0.446, 0.318, 5.14], [10.648, 3.502, 9.274], [5.802, 1.556, 6.525], [5.691, 9.116, 2.419], [11.378, 9.425, 0.147], [10.691, 5.382, 6.495], [3.975, 5.333, 9.423], [7.453, 7.548, 0.871], [1.674, 6.469, 11.395], [5.732, 1.839, 9.502], [3.616, 11.377, 2.393]], "Y": [[7.05, 0.785, 11.058], [4.032, 0.55, 9.513], [5.783, 6.162, 8.289], [2.702, 7.381, 4.067], [1.09, 10.253, 9.941], [10.353, 11.217, 1.193], [9.922, 3.336, 6.958], [9.665, 0.869, 9.201], [10.017, 8.556, 4.113], [6.19, 5.176, 4.962], [11.339, 5.529, 10.032], [7.016, 11.37, 7.179], [1.985, 10.45, 4.051], [4.944, 3.618, 10.74], [0.46, 2.06, 3.622], [10.373, 3.04, 0.738], [3.341, 9.533, 7.225], [1.155, 2.442, 9.637], [10.943, 10.488, 6.772], [0.594, 7.779, 1.463], [5.167, 1.115, 4.587], [0.129, 5.148, 4.445], [0.589, 7.381, 7.25], [6.591, 3.127, 7.796]], "Zr": [[1.769, 1.349, 6.591], [2.98, 6.997, 9.894], [5.852, 8.59, 4.752], [1.99, 4.523, 1.436], [7.768, 9.262, 2.063], [8.896, 6.251, 1.859], [4.112, 9.772, 1.175], [9.053, 0.751, 4.275], [2.345, 0.971, 1.077]]}}, "structure_relaxed_by_dft": {"cubic_cell_side_angstrom": 11.465, "positions_angstrom": {"La": [[7.297, 3.123, 2.486], [2.815, 4.632, 7.071], [5.331, 6.626, 1.653], [6.044, 9.134, 9.769], [8.78, 6.787, 7.062], [9.411, 8.466, 10.466]], "O": [[6.09, 10.449, 5.398], [5.408, 10.838, 11.263], [0.698, 8.657, 3.598], [9.216, 1.399, 11.266], [8.856, 4.383, 1.133], [5.075, 4.704, 6.81], [8.418, 1.913, 7.808], [10.428, 7.134, 8.863], [7.771, 8.389, 3.955], [7.901, 4.602, 6.592], [5.094, 10.566, 8.238], [9.989, 1.606, 2.446], [10.346, 6.53, 0.271], [4.385, 7.864, 8.44], [1.61, 6.003, 2.77], [7.265, 1.03, 3.685], [0.086, 3.933, 2.542], [9.377, 10.526, 3.13], [2.668, 2.538, 8.039], [8.317, 10.404, 0.507], [4.384, 8.058, 11.263], [2.827, 8.574, 2.084], [2.309, 2.633, 2.225], [0.907, 0.194, 2.358], [1.754, 6.263, 5.667], [11.433, 1.353, 7.755], [10.606, 10.306, 8.96], [7.801, 10.973, 9.274], [9.656, 8.312, 1.906], [1.358, 3.108, 5.535], [2.829, 10.785, 11.268], [1.888, 8.508, 8.942], [6.443, 7.251, 6.177], [1.351, 9.36, 6.315], [6.516, 4.538, 9.506], [3.769, 9.065, 5.038], [7.557, 7.567, 8.979], [4.822, 6.738, 3.936], [10.003, 6.359, 3.609], [3.109, 2.11, 10.91], [3.131, 0.46, 5.42], [2.269, 11.354, 8.281], [5.615, 3.276, 4.096], [9.012, 11.161, 6.008], [3.97, 4.844, 0.984], [9.972, 2.531, 4.933], [0.5, 0.909, 11.126], [6.181, 2.466, 0.723], [7.152, 5.524, 2.855], [10.243, 8.424, 6.29], [0.857, 3.885, 11.351], [1.565, 5.861, 8.629], [0.436, 0.315, 5.145], [10.679, 3.504, 9.287], [5.813, 1.554, 6.542], [5.707, 9.148, 2.423], [11.401, 9.44, 0.15], [10.719, 5.394, 6.509], [3.989, 5.344, 9.445], [7.464, 7.556, 0.881], [1.677, 6.489, 11.416], [5.747, 1.85, 9.512], [3.616, 11.404, 2.389]], "Y": [[7.066, 0.786, 11.077], [4.044, 0.552, 9.532], [5.796, 6.174, 8.298], [2.701, 7.402, 4.077], [1.093, 10.27, 9.966], [10.374, 11.241, 1.191], [9.946, 3.347, 6.974], [9.68, 0.871, 9.212], [10.039, 8.577, 4.115], [6.193, 5.195, 4.962], [11.369, 5.538, 10.053], [7.028, 11.394, 7.194], [1.992, 10.472, 4.06], [4.956, 3.622, 10.757], [0.463, 2.062, 3.627], [10.398, 3.046, 0.738], [3.353, 9.558, 7.238], [1.162, 2.444, 9.66], [10.968, 10.509, 6.789], [0.585, 7.786, 1.469], [5.178, 1.113, 4.602], [0.128, 5.158, 4.45], [0.592, 7.396, 7.265], [6.599, 3.138, 7.799]], "Zr": [[1.762, 1.352, 6.607], [2.991, 7.014, 9.911], [5.862, 8.605, 4.748], [1.999, 4.531, 1.441], [7.786, 9.28, 2.072], [8.907, 6.261, 1.864], [4.117, 9.8, 1.172], [9.089, 0.75, 4.29], [2.337, 0.968, 1.077]]}}, "run_times": ["melt and quench on the learned potential PET-MAD-S 1.6 (with VASP's single points, to correct its pressure), 6 runs (102 atoms): 6,349 to 12,655 s each on 4 vCPUs (AMD EPYC).", "r²SCAN+rVV10 relaxation in VASP, 6 runs (102 atoms): 494 to 1,009 s each on 16 vCPUs (AMD EPYC, Intel Xeon).", "r²SCAN response to a field in VASP, 4 runs (102 atoms): 2,743 to 8,604 s each on 16 vCPUs (AMD EPYC).", "r²SCAN+rVV10 force constants in VASP, 4 runs (102 atoms): 638 to 1,366 s each on 16 vCPUs (AMD EPYC).", "r²SCAN+rVV10 elastic constants in VASP, 6 runs (102 atoms): 1,047 to 1,679 s each on 16 vCPUs (AMD EPYC, Intel Xeon).", "HSE06 levels in VASP, 4 runs (102 atoms): 499 to 644 s each on 16 vCPUs (AMD EPYC, Intel Xeon).", "r²SCAN optical spectrum in VASP, 4 runs (102 atoms): 863 to 1,651 s each on 16 vCPUs (AMD EPYC)."]}